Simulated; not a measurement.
{"formula": "Li3Co3MnO8", "space_group": "C2/m", "property": "band gap", "method": {"name": "HSE06, without phonons or spin–orbit coupling", "program": "dft", "known_error": "In our tests on 44 magnetic insulators of 3d metals, HSE06 missed the measured gap, mostly an edge of absorption, by 0.7 eV on average, and was usually too wide."}, "notes": ["Whether the gap is direct is judged in the zone of the magnetic cell, which is twice as large as the crystal's primitive cell and folds its bands.", "If this gap lies between the filled and the empty d levels of Co, HSE06 may overstate it, since in pyrite it sets such levels over 1 eV farther apart than GW does (Zhang and Jiang, 2021, Front. Chem. 9, 747972).", "Excitations within a partly filled d shell can absorb light far below this gap.", "The remaining notes are on the crystal's structure and ground state.", "r²SCAN+U can choose the wrong magnetic order, or give one to a crystal that really has none."], "structure": {"cell": {"a": 9.728, "b": 5.602, "c": 5.702, "beta": 123.56}, "sites": [["Li", "2a", 0, 0, 0], ["Li", "4e", 0.25, 0.25, 0], ["Co", "2c", 0, 0, 0.5], ["Co", "4f", 0.25, 0.25, 0.5], ["Mn", "2d", 0, 0.5, 0.5], ["O", "4i", 0.233, 0, 0.7108], ["O", "4i", 0.2632, 0, 0.2812], ["O", "8j", 0.0125, 0.2494, 0.287]], "relaxed_in": "r²SCAN+U (U = 2.3 eV on Co and 1.7 eV on Mn)", "starting_structure": "a calculated one from the Materials Project"}, "values": {"band_gap_eV": 3.09, "gap_type": "direct", "least_direct_gap_eV": 3.09, "sizes_of_the_largest_moments_within_atomic_spheres_μB": {"Mn": 2.66}}, "ground_state": {"method": "r²SCAN+U", "program": "dft", "energy_above_hull_meV_per_atom": 37, "band_gap_eV": 1.9, "magnetic_order": "antiferromagnetic"}, "run_times": {"this_property": ["HSE06 single point with band energies (30 atoms, 24 k-points, bands at 4 k-points, spin-polarised): 52 s on 16 vCPUs (AMD EPYC)."]}}